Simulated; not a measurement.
{"formula": "Mg2RhAu", "space_group": "Fm-3m", "property": "plasma frequency and Fermi velocity", "method": {"name": "r²SCAN", "program": "The DFT code and BoltzTraP2 26.3.1", "known_error": "In our tests on 28 metals, its plasma frequencies missed the measured ones by 13% in the median and were mostly too high, most of all in the magnets Fe and FeSn, at 1.7 and 2.6 times the measured."}, "notes": ["BoltzTraP2 interpolated the bands from 286 irreducible k-points. The sums over the Fermi surface are at 300 K, without spin–orbit coupling. The plasma frequency is Drude's, unscreened. All electrons are taken to have one mean free path λ, which isn't calculated. Correlations that make electrons heavier are left out."], "structure": {"cell": {"a": 6.324}, "sites": [["Mg", "8c", 0.25, 0.25, 0.25], ["Rh", "4a", 0, 0, 0], ["Au", "4b", 0.5, 0.5, 0.5]], "relaxed_in": "r²SCAN", "starting_structure": "a calculated one from the Materials Project"}, "values": {"plasma_frequency_eV": 6.52, "rms_fermi_velocity_1e5_m_per_s": 6.88, "resistivity_times_mean_free_path_1e-16_ohm_m2": 8.92}, "ground_state": {"method": "r²SCAN", "program": "dft", "energy_above_hull_meV_per_atom": 32, "magnetic_order": "none"}, "notes_on_the_results": {"notes": ["On their own k-mesh, these sums have 0.54 states per eV and atom at the Fermi level.", "The remaining notes are on the crystal's structure and ground state.", "The crystal lies 32 meV per atom above another structure of this formula, one from OQMD in space group P4/mmm."]}, "run_times": {"this_property": ["r²SCAN single point with band energies, 5 runs (4 atoms, 9×9×9 k-mesh): from 6 s (bands at 56 k-points) to 9 s (bands at 320 k-points) on 4 vCPUs (AMD EPYC), summing to 37 s.", "BoltzTraP2, band interpolation and Boltzmann transport, 3 runs (4 atoms, 3 bands): from 6 s (56 irreducible k-points) to 7 s (286 irreducible k-points) on 4 vCPUs (AMD EPYC), summing to 19 s.", "Together these used 3.7 vCPU-minutes."]}}